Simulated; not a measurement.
{"formula": "RbOsH2Br8", "space_group": "P-1", "property": "magnetic ground state among collinear orders", "method": {"name": "r²SCAN+rVV10", "program": "dft", "known_error": "On insulators without a U in our tests, it told rightly whether a magnet has a net moment or is an antiferromagnet in 124 of 135, missed measured ordered moments by 0.4 μB on average, and gave an order to 9 of 22 that really have none. Its competing phases and elements may have used any of our builds. Put on one zero, their energies agreed within 0.13 meV per atom in nine of ten, but about one magnetic run in fifty ended in another state."}, "notes": ["The moments are spins alone, and a site's is that within a sphere whose radius is about 0.4 of its atom's shortest bond. That holds only a third to three quarters of a 4d or 5d ion's spin.", "A label such as Br1 counts that element's sites, in the structure's order.", "The values with spin–orbit coupling rest on a further run, with no atom moved and the spins started along c. All the others leave it out.", "Without a U, the gap in r²SCAN+rVV10 of a compound with moments on an open d shell can be several times too narrow.", "With spin–orbit coupling a gap in r²SCAN+rVV10 is usually too narrow, so it needn't be nearer the real one than the gap without.", "The magnetic orders were compared without spin–orbit coupling, which is strong on Os, and can change which is lowest."], "caution": "Some of these results are doubtful; see the notes after them.", "structure": {"cell": {"a": 6.485, "b": 6.483, "c": 9.122, "alpha": 76.9, "beta": 83.64, "gamma": 60.75}, "sites": [["Rb", "1a", 0, 0, 0], ["Os", "1g", 0, 0.5, 0.5], ["H", "2i", 0.3324, 0.3918, 0.1483], ["Br", "2i", 0.0013, 0.7673, 0.6498], ["Br", "2i", 0.3054, 0.1475, 0.6646], ["Br", "2i", 0.3155, 0.5482, 0.3373], ["Br", "2i", 0.3417, 0.3269, 0.0015]], "relaxed_in": "r²SCAN+rVV10", "starting_structure": "a calculated one from the Alexandria database"}, "values": {"magnetic_order": "antiferromagnetic", "kind_of_order_is_decided_in_this_method": true, "net_moment_μB_per_formula_unit": 0.0, "site_moments_μB": {"Os": [1.62, -1.62], "Br1": [0.12, -0.12], "Br2": [0.08, -0.08], "Br3": [0.03, -0.03]}, "with_spin_orbit": {"sizes_of_spin_moments_μB": {"Os": 1.54}}, "without_it_on_the_same_k_points": {"sizes_of_spin_moments_μB": {"Os": 1.62}}, "list_of_orders": [{"order": "the ground state's order (spins opposed in half of the Os–Os pairs at 6.48 Å and all at 9.12 Å)", "energy_meV_per_magnetic_atom": -29}, {"order": "spins opposed in half of the Os–Os pairs at 6.48 Å and none at 9.12 Å", "energy_meV_per_magnetic_atom": -27}, {"order": "spins opposed in all of the Os–Os pairs at 6.48 Å and all at 9.12 Å", "energy_meV_per_magnetic_atom": -26}, {"order": "spins opposed in all of the Os–Os pairs at 6.48 Å and none at 9.12 Å", "energy_meV_per_magnetic_atom": -24}, {"order": "parallel spins", "energy_meV_per_magnetic_atom": 0}]}, "ground_state": {"method": "r²SCAN+rVV10", "program": "dft", "energy_above_hull_meV_per_atom": 8}, "notes_on_the_results": {"notes": ["By their coarse meshes of k-points, the list's energies can be several meV off.", "The crystal's relaxation moved far from the starting structure.", "The crystal's strongest bonds, judged by their lengths, formed layers before its relaxation, and now form a three-dimensional network.", "Spins are opposed in half of the Os–Os pairs at 6.48 Å and in all at 6.56 Å. The spins form alternating (011) layers, 5.2 Å apart. With its spins parallel, the net moment is 3.00 μB per formula unit, which counts the spin outside the spheres too.", "This is the lowest state found from 13 collinear starts. The list's distances and energies, per Os, are from rougher runs with fewer k-points, on the structure relaxed from parallel spins. With the full k-points, and relaxed only where that promised a gain, this state lies 29 meV per Os below parallel spins. Relaxing this order promised next to no gain, so its structure is the one to which the parallel start relaxed. The list leaves out further states, from −18.4 up."]}}